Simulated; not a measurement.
{"material": "AuAl₂ on AlGaAs₂(110)", "family": "semiconductors under one contact", "design": {"semiconductor": "AlGaAs2", "face": "(110)", "contact": "AuAl2"}, "name": "AuAl₂ on AlGaAs₂(110)", "semiconductor": "AlGaAs2", "semiconductor_face": "(110)", "contact": "AuAl2", "contact_structure": "fluorite type", "contact_space_group": "Fm-3m", "spin": "none, so any magnetic order is left out", "terminating_element": null, "segregated_element": null, "method": "Periodic cells of alternating semiconductor and contact, each with two interfaces and its own orientation of the contact, which takes the strain. The learned potential PET-MAD chose each cell's endings and arrangement. Our DFT code then relaxed all but the semiconductor's middle in r²SCAN (PAW, 480 eV). A barrier joins r²SCAN's Fermi level to the bulk's HSE06 band edges through the electrostatic potential in that middle, with spin–orbit coupling in the valence edge. It and the interface energy are means of the cell's two interfaces. The interface energy is against the bulk semiconductor and the strained contact, whose strain energy is the learned potential's, at the chemical potentials given, which are in the middle of any range that is left free, and against the pure element for any added atoms. That with no reservoir has each cell at the potentials that favour it least, of those that the two crystals allow with the difference between the two mixed elements held as given. A relaxation has settled once its forces are under 0.12 eV/Å and the next step promises under 0.03 eV, or once they are under 0.35 eV/Å and two steps have gained under 0.03 eV.", "check_against_measurements": {"summary": "The calculated electron barriers were compared with 84 published values, for cleanly laid metals and a few silicides on 16 semiconductors, and their difference between two semiconductors under one contact was 0.42 eV off (root mean square), or 0.38 eV without two partly finished cases. Diamond, SiC, GaN and ZnO were then set aside, as their barriers had been 0.6 to 1.2 eV off in separate checks of changing the contact, and on the other eleven it was 0.30 eV off, against 0.58 eV for predicting none, with barriers that were 0.16 eV too low on average, and nearly 0.4 eV on ZnS, ZnTe and CdTe. The difference between two contacts on one III–V crystal was worse than predicting none, and so was that between two nitrides or other such compounds on Si or Ge. On Ge, counting a later comparison, six of the seven contacts that were calculated under 0.35 eV measure 0.49 to 0.60. The ordered alloys, InAs, GaSb, AlSb, AlP, BP, BAs, BeTe, CdSe, the polar faces of CdS, compound contacts on any of these but Si and Ge, hole barriers, interface energies and the effect of changing the face are unchecked.", "properties": {"electron barrier": {"bar": "missed, with an error in a change of 0.42 eV, against a bar of 0.40 and 1.50 for predicting no change, once two partly finished cases are counted", "least_change_taken_as_resolved": "0.45 eV"}}, "failed": {"a barrier's change between two contacts on one III–V crystal": "an error in a change of 0.22 eV, against a bar of 0.40 and 0.17 for predicting no change", "a barrier's change between two nitrides or other such compounds on Si or Ge": "an error in a change of 0.36 eV, against a bar of 0.40 and 0.26 for predicting no change"}}, "notes": ["arsenic's chemical potential is against its layers as r²SCAN relaxed them, which lie much further apart than in grey arsenic", "every interface is clean and at 0 K; the search lets the outer 3 to 4 Å of each crystal mix, which for a reactive metal can take up most or all of the contact, as that may be only 11 Å thick", "the search is short and can miss the lowest arrangement, and the barriers have no image lowering or band bending", "the k-mesh is shifted to leave out the zone's centre, so states at a band's very edge aren't sampled; a negative barrier means that the Fermi level lies in the band, and its size is rough", "VASP supplied the band edges' small steps from the k-mesh to the true extrema, and the spin–orbit shift", "the two mixed elements' chemical potentials differ as the energies of formation of AlAs and GaAs do, or as nearly as the contact allows", "AlGaAs₂ is an ordered crystal, which stands for the alloy with equal parts", "a parent compound's calculated gap is 0.2 to 0.4 eV too narrow, so this crystal's is probably narrower than the real alloy's"], "electron_barrier_eV": 0.97, "hole_barrier_eV": 0.77, "hse06_band_gap_eV": 1.74, "interface_energy_J_per_m2": 0.83, "interface_energy_with_no_reservoir_J_per_m2": 0.87, "values_are": "means over the cells", "cells_without_a_result": 0, "barrier_standard_error_eV": 0.22, "barrier_standard_error_is": "from these cells' scatter", "chemical_potentials_against_the_elements_eV": {"Al": -0.54, "Ga": -0.19, "As": -0.71, "Au": -0.38}, "cells": [{"contact_face": "(100)", "contact_strains_percent": [0.2, -5.7], "area_angstrom2": 68.3, "formula": "Al53As37Au20Ga20", "electron_barrier_eV": 1.19, "hole_barrier_eV": 0.55, "interface_energy_J_per_m2": 1.02, "k_mesh": [6, 2, 1], "largest_force_eV_per_angstrom": 0.072, "relaxation_settled": true, "thickest_mixed_layer_angstrom": 0.0, "contact_atoms": 52, "contact_atoms_over_3.6_angstrom_from_the_semiconductors": 34, "structure_from_the_learned_potential": {"lattice_angstrom": [[0.0, 5.667, 0.0], [-12.044, 0.0, 0.0], [1.641, 2.803, 40.036]], "species": ["Au", "Au", "Au", "Au", "Al", "Al", "Al", "Al", "Al", "Al", "Al", "Al", "Au", "Au", "Au", "Au", "Al", "Al", "Al", "Ga", "As", "As", "As", "As", "Ga", "Ga", "As", "Ga", "Al", "Al", "Al", "As", "As", "As", "Ga", "As", "Ga", "As", "Ga", "As", "Al", "Al", "Al", "As", "As", "As", "Ga", "As", "Ga", "As", "Ga", "As", "Al", "Al", "Al", "As", "As", "As", "Ga", "As", "Ga", "As", "Ga", "As", "Al", "Al", "Al", "As", "As", "As", "Ga", "As", "Ga", "As", "Ga", "As", "As", "As", "As", "Al", "Al", "Al", "Ga", "Ga", "As", "As", "Ga", "As", "As", "As", "Ga", "Al", "Al", "Al", "Au", "Au", "Au", "Au", "Al", "Al", "Al", "Al", "Al", "Al", "Al", "Al", "Au", "Au", "Au", "Au", "Al", "Al", "Al", "Al", "Al", "Al", "Al", "Al", "Au", "Au", "Au", "Au", "Al", "Al", "Al", "Al", "Al", "Al", "Al", "Al"], "cartesian_positions_angstrom": [[-10.35, 3.376, -16.981], [-1.36, 0.584, -16.881], [-7.296, 0.475, -16.868], [-4.36, 3.332, -16.757], [-11.799, 4.851, -15.46], [-8.892, 1.913, -15.47], [-11.835, 1.988, -15.404], [-8.844, 4.744, -15.356], [-2.839, 4.819, -15.312], [-2.769, 1.976, -15.206], [-5.88, 1.888, -15.189], [-5.88, 4.737, -15.138], [-10.346, 0.584, -13.871], [-1.166, 3.449, -13.832], [-7.562, 3.226, -13.713], [-4.265, 0.58, -13.678], [-2.77, 2.24, -12.281], [-5.678, 2.383, -12.256], [-8.775, 4.918, -12.334], [-9.759, 2.429, -12.219], [-11.443, 4.464, -12.223], [-4.112, 4.318, -11.987], [-2.026, 1.338, -10.107], [-6.006, 1.374, -10.031], [-11.958, 5.696, -10.096], [-8.06, 5.687, -10.073], [-10.006, 1.53, -9.941], [-4.032, 5.565, -9.891], [-1.982, 2.79, -8.08], [-6.051, 2.81, -8.041], [-10.04, 2.918, -7.971], [-0.019, 4.274, -8.063], [-8.015, 4.274, -8.056], [-4.012, 4.15, -7.946], [-8.029, 0.0, -6.022], [-10.037, 1.422, -6.022], [-4.015, 0.0, -6.022], [-6.022, 1.422, -6.022], [0.0, 0.0, -6.022], [-2.007, 1.422, -6.022], [-10.037, 2.833, -4.015], [-6.022, 2.833, -4.015], [-2.007, 2.833, -4.015], [-8.029, 4.245, -4.015], [-4.015, 4.245, -4.015], [0.0, 4.245, -4.015], [-8.029, 0.0, -2.007], [-10.037, 1.422, -2.007], [-4.015, 0.0, -2.007], [-6.022, 1.422, -2.007], [0.0, 0.0, -2.007], [-2.007, 1.422, -2.007], [-10.037, 2.833, 0.0], [-6.022, 2.833, 0.0], [-2.007, 2.833, 0.0], [-8.029, 4.245, 0.0], [-4.015, 4.245, 0.0], [0.0, 4.245, 0.0], [-8.029, 0.0, 2.007], [-10.037, 1.422, 2.007], [-4.015, 0.0, 2.007], [-6.022, 1.422, 2.007], [0.0, 0.0, 2.007], [-2.007, 1.422, 2.007], [-10.037, 2.833, 4.015], [-6.022, 2.833, 4.015], [-2.007, 2.833, 4.015], [-8.029, 4.245, 4.015], [-4.015, 4.245, 4.015], [0.0, 4.245, 4.015], [-8.029, 0.0, 6.022], [-10.037, 1.422, 6.022], [-4.015, 0.0, 6.022], [-6.022, 1.422, 6.022], [0.0, 0.0, 6.022], [-2.007, 1.422, 6.022], [-0.011, 4.15, 7.942], [-8.037, 4.263, 8.05], [-4.0, 4.274, 8.066], [-6.01, 2.902, 7.98], [-10.018, 2.817, 8.035], [-2.039, 2.785, 8.082], [-12.034, 5.559, 9.889], [-7.99, 5.741, 10.005], [-6.034, 1.554, 9.987], [-10.063, 1.377, 10.021], [-4.102, 5.677, 10.118], [-1.992, 1.33, 10.113], [-11.929, 4.31, 11.98], [-4.634, 4.444, 12.238], [-7.411, 4.976, 12.277], [-10.365, 2.376, 12.255], [-1.231, 2.234, 12.283], [-6.302, 2.458, 12.276], [-11.777, 0.569, 13.673], [-8.479, 3.198, 13.716], [-2.847, 3.422, 13.839], [-5.73, 0.558, 13.858], [-10.178, 4.72, 15.141], [-10.164, 1.879, 15.184], [-1.243, 1.951, 15.204], [-1.166, 4.795, 15.296], [-4.239, 1.947, 15.384], [-7.216, 4.716, 15.369], [-7.171, 1.883, 15.463], [-4.271, 4.816, 15.453], [-11.698, 3.311, 16.758], [-8.763, 0.459, 16.877], [-2.657, 0.552, 16.866], [-5.703, 3.336, 16.983], [-10.269, 4.728, 18.427], [-7.237, 1.887, 18.479], [-4.145, 4.767, 18.469], [-1.151, 1.948, 18.42], [-7.235, 4.752, 18.482], [-4.171, 1.916, 18.486], [-1.166, 4.749, 18.39], [-10.248, 1.909, 18.42], [-11.767, 0.506, 20.012], [-8.744, 3.327, 20.013], [-5.67, 0.486, 20.026], [-2.652, 3.333, 20.021], [-10.272, 1.939, 21.56], [-7.179, 4.719, 21.561], [-4.149, 1.886, 21.606], [-1.225, 4.78, 21.601], [-7.183, 1.92, 21.547], [-4.176, 4.732, 21.617], [-1.216, 1.911, 21.642], [-10.249, 4.759, 21.546]]}, "structure_relaxed_in_r2scan": {"lattice_angstrom": [[0.0, 5.667, 0.0], [-12.044, 0.0, 0.0], [1.631, 2.804, 39.897]], "species": ["Au", "Au", "Au", "Au", "Al", "Al", "Al", "Al", "Al", "Al", "Al", "Al", "Au", "Au", "Au", "Au", "Al", "Al", "Al", "Ga", "As", "As", "As", "As", "Ga", "Ga", "As", "Ga", "Al", "Al", "Al", "As", "As", "As", "Ga", "As", "Ga", "As", "Ga", "As", "Al", "Al", "Al", "As", "As", "As", "Ga", "As", "Ga", "As", "Ga", "As", "Al", "Al", "Al", "As", "As", "As", "Ga", "As", "Ga", "As", "Ga", "As", "Al", "Al", "Al", "As", "As", "As", "Ga", "As", "Ga", "As", "Ga", "As", "As", "As", "As", "Al", "Al", "Al", "Ga", "Ga", "As", "As", "Ga", "As", "As", "As", "Ga", "Al", "Al", "Al", "Au", "Au", "Au", "Au", "Al", "Al", "Al", "Al", "Al", "Al", "Al", "Al", "Au", "Au", "Au", "Au", "Al", "Al", "Al", "Al", "Al", "Al", "Al", "Al", "Au", "Au", "Au", "Au", "Al", "Al", "Al", "Al", "Al", "Al", "Al", "Al"], "cartesian_positions_angstrom": [[-10.355, 3.366, -16.935], [-1.343, 0.558, -16.856], [-7.316, 0.518, -16.806], [-4.328, 3.341, -16.774], [-11.783, 4.842, -15.442], [-8.913, 1.931, -15.416], [-11.846, 1.986, -15.392], [-8.854, 4.75, -15.336], [-2.834, 4.809, -15.319], [-2.779, 1.975, -15.217], [-5.824, 1.909, -15.205], [-5.848, 4.739, -15.197], [-10.368, 0.585, -13.868], [-1.189, 3.454, -13.809], [-7.502, 3.233, -13.729], [-4.27, 0.565, -13.688], [-2.803, 2.213, -12.274], [-5.646, 2.369, -12.251], [-8.801, 4.875, -12.332], [-9.81, 2.419, -12.231], [-11.422, 4.468, -12.207], [-4.1, 4.312, -11.971], [-2.026, 1.334, -10.103], [-6.009, 1.37, -10.029], [-11.956, 5.698, -10.075], [-8.064, 5.676, -10.086], [-10.014, 1.524, -9.942], [-4.031, 5.574, -9.883], [-1.988, 2.789, -8.079], [-6.051, 2.813, -8.045], [-10.04, 2.919, -7.976], [-0.023, 4.276, -8.059], [-8.017, 4.279, -8.052], [-4.012, 4.157, -7.944], [-8.029, 0.0, -6.022], [-10.037, 1.422, -6.022], [-4.015, 0.0, -6.022], [-6.022, 1.422, -6.022], [0.0, 0.0, -6.022], [-2.007, 1.422, -6.022], [-10.037, 2.833, -4.015], [-6.022, 2.833, -4.015], [-2.007, 2.833, -4.015], [-8.029, 4.245, -4.015], [-4.015, 4.245, -4.015], [0.0, 4.245, -4.015], [-8.029, 0.0, -2.007], [-10.037, 1.422, -2.007], [-4.015, 0.0, -2.007], [-6.022, 1.422, -2.007], [0.0, 0.0, -2.007], [-2.007, 1.422, -2.007], [-10.037, 2.833, 0.0], [-6.022, 2.833, 0.0], [-2.007, 2.833, 0.0], [-8.029, 4.245, 0.0], [-4.015, 4.245, 0.0], [0.0, 4.245, 0.0], [-8.029, 0.0, 2.007], [-10.037, 1.422, 2.007], [-4.015, 0.0, 2.007], [-6.022, 1.422, 2.007], [0.0, 0.0, 2.007], [-2.007, 1.422, 2.007], [-10.037, 2.833, 4.015], [-6.022, 2.833, 4.015], [-2.007, 2.833, 4.015], [-8.029, 4.245, 4.015], [-4.015, 4.245, 4.015], [0.0, 4.245, 4.015], [-8.029, 0.0, 6.022], [-10.037, 1.422, 6.022], [-4.015, 0.0, 6.022], [-6.022, 1.422, 6.022], [0.0, 0.0, 6.022], [-2.007, 1.422, 6.022], [-0.007, 4.155, 7.947], [-8.033, 4.27, 8.055], [-3.993, 4.279, 8.068], [-6.008, 2.902, 7.991], [-10.012, 2.814, 8.047], [-2.032, 2.783, 8.087], [-12.032, 5.565, 9.892], [-7.978, 5.73, 10.038], [-6.025, 1.553, 9.995], [-10.058, 1.373, 10.034], [-4.104, 5.681, 10.107], [-1.99, 1.328, 10.116], [-11.938, 4.304, 11.977], [-4.656, 4.449, 12.238], [-7.386, 4.946, 12.307], [-10.402, 2.362, 12.268], [-1.206, 2.218, 12.286], [-6.258, 2.458, 12.298], [-11.785, 0.554, 13.702], [-8.535, 3.2, 13.747], [-2.836, 3.419, 13.829], [-5.696, 0.57, 13.874], [-10.212, 4.715, 15.218], [-10.213, 1.888, 15.217], [-1.236, 1.95, 15.238], [-1.176, 4.783, 15.332], [-4.226, 1.953, 15.412], [-7.202, 4.719, 15.36], [-7.148, 1.904, 15.433], [-4.28, 4.807, 15.462], [-11.728, 3.312, 16.798], [-8.737, 0.484, 16.834], [-2.675, 0.527, 16.874], [-5.705, 3.336, 16.969], [-10.241, 4.737, 18.377], [-7.226, 1.896, 18.442], [-4.178, 4.78, 18.455], [-1.181, 1.932, 18.411], [-7.22, 4.77, 18.446], [-4.183, 1.921, 18.46], [-1.179, 4.739, 18.39], [-10.234, 1.909, 18.376], [-11.741, 0.503, 19.947], [-8.736, 3.332, 19.933], [-5.688, 0.509, 20.002], [-2.684, 3.339, 19.983], [-10.25, 1.944, 21.477], [-7.2, 4.731, 21.485], [-4.181, 1.908, 21.555], [-1.205, 4.767, 21.517], [-7.206, 1.938, 21.499], [-4.191, 4.743, 21.552], [-1.202, 1.905, 21.536], [-10.239, 4.754, 21.47]]}}, {"contact_face": "(110)", "contact_strains_percent": [-5.5, -5.7], "area_angstrom2": 45.5, "formula": "Al38As26Au12Ga12", "electron_barrier_eV": 0.75, "hole_barrier_eV": 0.98, "interface_energy_J_per_m2": 0.64, "k_mesh": [4, 4, 1], "largest_force_eV_per_angstrom": 0.034, "relaxation_settled": true, "thickest_mixed_layer_angstrom": 0.0, "contact_atoms": 36, "contact_atoms_over_3.6_angstrom_from_the_semiconductors": 24, "structure_from_the_learned_potential": {"lattice_angstrom": [[4.015, 5.667, 0.0], [-4.015, 5.667, 0.0], [1.993, -2.834, 39.643]], "species": ["Al", "Al", "Al", "Al", "Au", "Au", "Al", "Al", "Au", "Au", "Al", "Al", "Al", "Al", "As", "As", "As", "As", "Ga", "Ga", "Al", "Al", "As", "As", "Ga", "As", "Ga", "As", "Al", "Al", "As", "As", "Ga", "As", "Ga", "As", "Al", "Al", "As", "As", "Ga", "As", "Ga", "As", "Al", "Al", "As", "As", "Ga", "As", "Ga", "As", "As", "As", "Al", "Al", "Ga", "Ga", "As", "As", "As", "As", "Al", "Al", "Al", "Al", "Au", "Au", "Al", "Al", "Au", "Au", "Al", "Al", "Al", "Al", "Al", "Al", "Al", "Al", "Au", "Au", "Al", "Al", "Al", "Al", "Au", "Au"], "cartesian_positions_angstrom": [[2.015, 8.515, -16.535], [-2.0, 8.515, -16.535], [2.014, 5.835, -16.457], [-2.0, 5.835, -16.457], [0.008, 10.019, -16.445], [0.008, 4.353, -16.445], [0.008, 8.59, -14.361], [0.008, 2.923, -14.361], [2.015, 7.176, -14.264], [-1.999, 7.176, -14.264], [0.007, 11.361, -14.156], [0.007, 5.694, -14.156], [2.012, 8.437, -12.098], [-2.003, 8.437, -12.098], [0.004, 4.267, -12.048], [0.004, 9.933, -12.048], [2.014, 7.092, -10.049], [-2.001, 7.092, -10.049], [0.006, 5.693, -10.009], [0.006, 11.36, -10.009], [2.01, 8.491, -8.024], [-2.005, 8.491, -8.024], [0.002, 4.232, -8.041], [0.002, 9.899, -8.041], [4.015, 5.667, -6.022], [-2.007, 7.089, -6.022], [0.0, 5.667, -6.022], [2.007, 7.089, -6.022], [2.007, 2.833, -4.015], [2.007, 8.5, -4.015], [0.0, 9.911, -4.015], [0.0, 4.245, -4.015], [4.015, 5.667, -2.007], [-2.007, 7.089, -2.007], [0.0, 5.667, -2.007], [2.007, 7.089, -2.007], [-2.007, 8.5, 0.0], [2.007, 8.5, 0.0], [0.0, 9.911, 0.0], [0.0, 4.245, 0.0], [4.015, 5.667, 2.007], [-2.007, 7.089, 2.007], [0.0, 5.667, 2.007], [2.007, 7.089, 2.007], [-2.007, 8.5, 4.015], [2.007, 8.5, 4.015], [0.0, 9.911, 4.015], [0.0, 4.245, 4.015], [4.015, 5.667, 6.022], [-2.007, 7.089, 6.022], [0.0, 5.667, 6.022], [2.007, 7.089, 6.022], [-0.004, 4.231, 8.04], [-0.004, 9.898, 8.04], [2.003, 8.491, 8.023], [-2.011, 8.491, 8.023], [-0.004, 11.357, 10.008], [-0.004, 5.69, 10.008], [2.003, 7.09, 10.048], [-2.011, 7.09, 10.048], [-0.009, 4.265, 12.05], [-0.009, 9.931, 12.05], [-2.017, 8.432, 12.098], [1.997, 8.432, 12.098], [-0.008, 5.699, 14.151], [-0.008, 11.366, 14.151], [2.0, 7.181, 14.269], [-2.015, 7.181, 14.269], [-0.008, 2.928, 14.357], [-0.008, 8.595, 14.357], [-0.008, 4.354, 16.448], [-0.008, 10.021, 16.448], [1.998, 5.836, 16.454], [-2.016, 5.836, 16.454], [1.998, 8.515, 16.533], [-2.017, 8.515, 16.533], [-0.008, 2.99, 18.69], [-0.008, 8.657, 18.69], [-0.008, 11.348, 18.685], [-0.008, 5.681, 18.684], [-2.014, 7.164, 18.739], [2.0, 7.164, 18.739], [2.0, 5.822, 20.95], [-2.014, 5.822, 20.95], [-2.015, 8.513, 20.959], [2.0, 8.513, 20.959], [-0.006, 9.996, 20.907], [-0.006, 4.329, 20.907]]}, "structure_relaxed_in_r2scan": {"lattice_angstrom": [[4.015, 5.667, 0.0], [-4.015, 5.667, 0.0], [1.993, -2.804, 39.666]], "species": ["Al", "Al", "Al", "Al", "Au", "Au", "Al", "Al", "Au", "Au", "Al", "Al", "Al", "Al", "As", "As", "As", "As", "Ga", "Ga", "Al", "Al", "As", "As", "Ga", "As", "Ga", "As", "Al", "Al", "As", "As", "Ga", "As", "Ga", "As", "Al", "Al", "As", "As", "Ga", "As", "Ga", "As", "Al", "Al", "As", "As", "Ga", "As", "Ga", "As", "As", "As", "Al", "Al", "Ga", "Ga", "As", "As", "As", "As", "Al", "Al", "Al", "Al", "Au", "Au", "Al", "Al", "Au", "Au", "Al", "Al", "Al", "Al", "Al", "Al", "Al", "Al", "Au", "Au", "Al", "Al", "Al", "Al", "Au", "Au"], "cartesian_positions_angstrom": [[2.013, 8.486, -16.558], [-2.002, 8.486, -16.558], [2.013, 5.793, -16.429], [-2.002, 5.793, -16.429], [0.006, 9.988, -16.47], [0.006, 4.321, -16.47], [0.005, 8.591, -14.355], [0.005, 2.924, -14.355], [2.013, 7.183, -14.274], [-2.002, 7.183, -14.274], [0.005, 11.344, -14.15], [0.005, 5.678, -14.15], [2.011, 8.441, -12.093], [-2.003, 8.441, -12.093], [0.004, 4.264, -12.017], [0.004, 9.931, -12.017], [2.01, 7.106, -10.028], [-2.005, 7.106, -10.028], [0.002, 5.71, -10.002], [0.002, 11.377, -10.002], [2.008, 8.506, -8.026], [-2.006, 8.506, -8.026], [0.001, 4.249, -8.027], [0.001, 9.916, -8.027], [4.015, 5.667, -6.022], [-2.007, 7.089, -6.022], [0.0, 5.667, -6.022], [2.007, 7.089, -6.022], [2.007, 2.833, -4.015], [2.007, 8.5, -4.015], [0.0, 9.911, -4.015], [0.0, 4.245, -4.015], [4.015, 5.667, -2.007], [-2.007, 7.089, -2.007], [0.0, 5.667, -2.007], [2.007, 7.089, -2.007], [-2.007, 8.5, 0.0], [2.007, 8.5, 0.0], [0.0, 9.911, 0.0], [0.0, 4.245, 0.0], [4.015, 5.667, 2.007], [-2.007, 7.089, 2.007], [0.0, 5.667, 2.007], [2.007, 7.089, 2.007], [-2.007, 8.5, 4.015], [2.007, 8.5, 4.015], [0.0, 9.911, 4.015], [0.0, 4.245, 4.015], [4.015, 5.667, 6.022], [-2.007, 7.089, 6.022], [0.0, 5.667, 6.022], [2.007, 7.089, 6.022], [-0.003, 4.25, 8.027], [-0.003, 9.917, 8.027], [2.004, 8.506, 8.026], [-2.01, 8.506, 8.026], [-0.005, 11.379, 10.001], [-0.005, 5.712, 10.001], [2.002, 7.109, 10.028], [-2.012, 7.109, 10.028], [-0.008, 4.268, 12.015], [-0.008, 9.934, 12.015], [-2.015, 8.445, 12.092], [2.0, 8.445, 12.092], [-0.008, 5.687, 14.146], [-0.008, 11.354, 14.146], [1.999, 7.191, 14.273], [-2.016, 7.191, 14.273], [-0.008, 2.934, 14.357], [-0.008, 8.6, 14.357], [-0.009, 4.336, 16.467], [-0.009, 10.003, 16.467], [1.999, 5.808, 16.431], [-2.016, 5.808, 16.431], [1.999, 8.501, 16.553], [-2.016, 8.501, 16.553], [-0.009, 2.963, 18.682], [-0.009, 8.63, 18.682], [-0.009, 11.328, 18.692], [-0.009, 5.662, 18.692], [-2.016, 7.132, 18.752], [1.999, 7.132, 18.752], [1.999, 5.801, 20.985], [-2.016, 5.801, 20.985], [-2.016, 8.5, 20.966], [1.999, 8.5, 20.966], [-0.009, 9.97, 20.911], [-0.009, 4.304, 20.911]]}}], "notes_on_the_results": {"notes": ["the search could add or remove atoms at the chemical potentials given, as if from a reservoir, and the interface energy includes what that gained; had the two crystals been their only source, with pure elements left over or the alloy's proportions shifted, the same cells would give 0.87 J/m², or less if those elements reacted in turn"]}, "run_times": ["structure search with the learned potential PET-MAD, 3 runs (88 to 143 atoms): 267 to 588 s each on 16 vCPUs (AMD EPYC, Intel Xeon).", "r²SCAN relaxation in our DFT code, 2 runs (88 to 130 atoms): 56 to 153 s each on 16 vCPUs (AMD EPYC, Intel Xeon).", "r²SCAN single point in our DFT code (130 atoms): 472 s on 16 vCPUs (AMD EPYC).", "r²SCAN single point in our DFT code (88 atoms): 69 s on 16 vCPUs (AMD EPYC)."]}